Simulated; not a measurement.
{"formula": "BaZr4(PO4)6", "space_group": "R-3", "property": "surface energy and band edges", "of": {"face": "(0 1 -1 2)", "terminations": ["BaO2, with O at 0.11 Å beneath it as cut", "O, with O at 1.04 Å and P2O at 1.26 Å beneath it as cut"]}, "method": {"name": "r²SCAN on a slab", "program": "dft"}, "notes": ["The cut parts a slightly buckled plane of atoms, and a face that ends in the whole plane can have very different values.", "The cut breaks 3.7 Zr–O (2.05 to 2.13 Å), 2.4 Ba–O (2.75 Å) and 1.2 P–O (1.54 Å) bonds per nm², besides 3.7 Ba–O (3.45 Å) contacts, for the two new faces together.", "The slab's two sides differ, so its energy and stress are their means, and any pair of numbers is in the order of the terminations.", "The slab is bare and stoichiometric. A learned potential (PET-OMat) chose its cut.", "The remaining notes are on the crystal's structure and ground state.", "The gap in r²SCAN is typically 20 to 30% too narrow, by our tests."], "caution": "Some of these results are doubtful; see the notes after them.", "structure": {"cell": {"a": 8.673, "c": 24.121}, "sites": [["Ba", "3a", 0, 0, 0], ["Zr", "6c", 0, 0, 0.1509], ["Zr", "6c", 0, 0, 0.3522], ["P", "18f", 0.0049, 0.2885, 0.7483], ["O", "18f", -0.0201, 0.1818, 0.8013], ["O", "18f", -0.0047, 0.8129, 0.9073], ["O", "18f", 0.0733, 0.223, 0.7002], ["O", "18f", 0.0573, 0.2194, 0.3989]], "relaxed_in": "r²SCAN", "starting_structure": "a measured one from the Crystallography Open Database", "slab": {"atoms": 105, "thickness_A": 19.1, "surface_cell": {"a": 8.67, "b": 9.47, "gamma": 90.0}}}, "values": {"mean_surface_energy_J_per_m2": null, "ionisation_energy_eV": null, "electron_affinity_eV": null}, "ground_state": {"method": "r²SCAN", "program": "dft", "energy_above_hull_meV_per_atom": 0, "magnetic_order": "none"}, "notes_on_the_results": {"notes": ["As cut, the slab has an electric field inside, from a polar cut or from charge that passes between its sides, and it wasn't relaxed. Another termination of this face needn't have one. Such a field tilts a slab's levels, and makes its energy depend on its thickness. So its figures are unreliable, and none is given as a value."], "on_the_method": {"known_error": "None applies, since it gives no value."}}, "run_times": {"this_property": ["The learned potential PET-OMat, first guess at the structure, which DFT may not use (35 atoms): 15 s on 4 vCPUs (AMD EPYC).", "The learned potential PET-OMat, screening and relaxations of candidate slabs, 4 runs: from 3.2 min (at most 128 atoms, 1 face) to 19 min (at most 200 atoms, 6 faces) on 16 vCPUs (AMD EPYC), summing to 42 min.", "r²SCAN relaxation in a fixed cell, 6 runs (4 k-points, cell with vacuum): from 60 s (105 atoms, 13 steps) to 2.2 min (105 atoms, 9 steps) on 16 vCPUs, summing to 7.9 min.", "r²SCAN single point, 14 runs: from 6 s (70 atoms, 4 k-points, cell with vacuum) to 26 min (105 atoms, 42 k-points, cell with vacuum) on 16 vCPUs, summing to 53 min.", "r²SCAN single point, 3 runs (35 atoms): from 22 s (3×3×3 k-mesh) to 65 s (36 k-points) on 4 vCPUs (Intel Xeon), summing to 2.5 min.", "r²SCAN single point with band energies, 3 runs (cell with vacuum): from 66 s (105 atoms, 9 k-points, bands at 17 k-points) to 5.6 min (175 atoms, 6 k-points, bands at 17 k-points) on 16 vCPUs, summing to 7.9 min.", "r²SCAN single point with band energies (35 atoms, 16 k-points, bands at 1 k-point): 22 s on 4 vCPUs (Intel Xeon).", "HSE06 single point with band energies (35 atoms, 16 k-points, bands at 2 k-points): 46 s on 16 vCPUs (AMD EPYC).", "HSE06 single point, 3 runs (cell with vacuum): from 29 s to 73 s (both of those: 70 atoms, 4 k-points) on 16 vCPUs (AMD EPYC), summing to 2.8 min.", "Together these used 31 vCPU-hours.", "These runs were for 5 cuts of its faces together."]}}